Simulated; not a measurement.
{"formula": "CaF2", "space_group": "Pnma", "property": "point defect", "of": {"defect": "F vacancy", "site": ["F", "4c", 0.479, 0.25, 0.8355]}, "method": {"name": "r²SCAN supercell at one k-point, searched from several starting structures in PBEsol, corrected for its size, and set against HSE06's band edges", "program": "VASP 6.6.1, with our DFT code for the band edges and the permittivity, and pydefect 0.10.1 for the correction", "known_error": "Seven anion vacancies' levels were 0.6 eV from measured ones on average; formation energies were 0.5 eV off for Schottky and Frenkel pairs, nearly all in halides, and a like calculation of neutral oxygen vacancies was 0.8 eV off."}, "notes": ["The remaining notes are on the crystal's structure and ground state.", "A real form can lie above another if it is made at high pressure or temperature. DFT can also misrank two forms, as r²SCAN puts rutile above anatase, and hcp Co above bcc.", "The gap of a halide in r²SCAN is typically 25 to 35% too narrow, by our tests."], "caution": "Some of these results are doubtful; see the notes after them.", "values": {"host_band_gap_eV": 10.02, "stable_charges": [1, 0, -1], "transition_levels": [{"charges": "+1/0", "above_valence_band_eV": 7.39, "below_conduction_band_eV": 2.62}, {"charges": "0/-1", "above_valence_band_eV": 8.43, "below_conduction_band_eV": 1.59}], "formation_energy_with_fermi_level_at_valence_band_top_eV": {"+1": -6.69, "0": 0.7, "-1": 9.13}, "formation_energy_with_fermi_level_in_mid_gap_eV": -1.68, "growth_for_these_energies": {"favours_the_defect": "most", "chemical_potentials_from_elements_at_0_K_eV": {"F": -6.32}, "in_equilibrium_with": ["elemental Ca"]}, "opposite_growth": {"chemical_potentials_from_elements_at_0_K_eV": {"F": -1.09}, "in_equilibrium_with": ["F₂ gas at 1000 K and 1 bar"], "adds_to_formation_energy_eV": 5.22}, "unpaired_electrons": {"+1": 0, "0": 1, "-1": 0}, "capture_of_a_carrier": {"charge_before": 0, "captures": "hole", "zero_phonon_line_eV": 7.39, "relaxation_energy_eV": 1.84, "mean_phonon_energy_meV": 40, "huang_rhys_factor": 45.9, "classical_barrier_to_nonradiative_capture_eV": 4.19, "emission_peak_if_radiative_eV": 5.55, "emission_width_at_300_K_eV": 0.79}}, "structure": {"cell": {"a": 5.927, "b": 3.563, "c": 6.972}, "sites": [["Ca", "4c", 0.2492, 0.25, 0.111], ["F", "4c", 0.3573, 0.25, 0.426], ["F", "4c", 0.479, 0.25, 0.8355]], "relaxed_in": "r²SCAN", "starting_structure": "a calculated one from the Materials Project"}, "ground_state": {"method": "r²SCAN", "program": "our DFT code", "energy_above_hull_meV_per_atom": 35, "magnetic_order": "none"}, "notes_on_the_results": {"notes": ["Charges from +1 to −1 were calculated, in a supercell of 72 atoms whose images lie 9.8 Å apart. There, at one mean-value k-point, away from Γ, VASP relaxed seven defect structures with PBEsol, and then, with r²SCAN, the best at each charge that the defect held. A relaxation stops, often at its first step in the second functional, once it is predicted to gain under 4 meV more in the first or 8 meV in the second, and that gain is counted. One that runs out of steps may have up to 50 meV left. The size correction (after Kumagai and Oba) uses a static permittivity of 10.0 to 11.6 by axis. Of two sites it is on the one that is lowest at a charge of +1, by 0.06 eV in PBEsol. Its other charges were started only there, and on another site its levels may differ.", "Aligned by the mean electrostatic potential, HSE06's valence-band top lies 1.04 eV below r²SCAN's, and its conduction-band bottom 0.25 eV above r²SCAN's, whose gap is 8.73 eV with the supercell's settings. Unless it is said below, a deep level stays put while those edges move, so its depth changes by that edge's shift.", "At a charge of +1, its 5 nearest Ca (at first 2.35 to 2.73 Å away) move about 0.2 Å outwards, and its 5 nearest F (at first 2.73 to 2.79 Å away) move about 0.2 Å inwards. At a charge of 0, with one unpaired electron and 70% of the atoms' spin on five Ca, its 5 nearest Ca (at first 2.35 to 2.73 Å away) move about 0.05 Å outwards, and its 5 nearest F (at first 2.73 to 2.79 Å away) move by under 0.05 Å on average. At a charge of −1, its 5 nearest Ca (at first 2.35 to 2.73 Å away) move about 0.05 Å inwards, and its 5 nearest F (at first 2.73 to 2.79 Å away) move about 0.1 Å outwards.", "At a charge of 0 the defect can capture a hole from the valence-band top, which frees 7.39 eV. The atoms then move, by 4.0 amu^½ Å in mass-weighted distance, and give 1.84 eV to phonons, so the emission peaks at 5.55 eV. Of that relaxation, 0.68 eV is the correction for the cell's size, mostly for the ions' polarisation beyond it. The motion and its forces are only those within the cell. By the forces that set off that motion, the phonons' mean energy is 40 meV, and so the Huang–Rhys factor is 46. That makes the band 0.64 eV wide at half its height in the cold, and 0.79 eV at 300 K. The two states' parabolas cross 4.2 eV up, which is the classical barrier to capture without light. Any error in HSE06's gap passes into these energies. Stiff modes rule the phonons' mean energy, so the Huang–Rhys factor is a lower bound. The hole is taken from its band's edge, though by this method it first traps itself in this crystal, by 1.85 eV, which would lower the zero-phonon line by as much. In our tests in GaN, this method's emission peaks were 0.15 to 0.9 eV too low.", "F₂ is taken as no richer than at 1000 K and 1 bar, and all else is at 0 K. With the Fermi level less than 6.69 eV above the valence-band top, or less than 0.89 eV below the conduction-band bottom, its energy is below zero, so it would form until it had pushed the Fermi level back.", "HSE06 often makes so wide a gap too narrow, by a few tenths of an eV or, in the widest, by over 2 eV, so levels may lie further from one edge or both than is given, and one just inside the true gap may be missed. The edges' error also passes into the formation energies of charged states, and of those with a shallow or localised carrier.", "The remaining notes are on the crystal's structure and ground state.", "The crystal lies 35 meV per atom above another structure of this formula, a measured one (COD 2300449) in space group Fm-3m."]}, "run_times": {"this_property": ["Our DFT code, r²SCAN single point (12 atoms, 60 k-points): 6 s on 4 vCPUs (AMD EPYC).", "Our DFT code, HSE06 single point (12 atoms, 32 k-points): 14 s on 16 vCPUs (AMD EPYC).", "Our DFT code, r²SCAN single point with band energies (12 atoms, 160 k-points, bands at 4 k-points): 9 s on 4 vCPUs (AMD EPYC).", "Our DFT code, r²SCAN DFPT Γ-point phonons, permittivity and Born charges with their ground state (12 atoms, 60 k-points, further k-points of its own for the field's response): 15 s on 16 vCPUs (AMD EPYC).", "pydefect, finite-size charge corrections, 8 runs: 2 to 3 s each on 4 vCPUs, summing to 18 s.", "Its runs, timed or not, include those on the perfect crystal, and any on an element, but not those behind its hull of competing phases."]}}